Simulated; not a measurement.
{"formula": "RbRe3Cl10", "space_group": "C2/m", "property": "relaxed structure and formation energy", "method": {"name": "r²SCAN+rVV10", "program": "our DFT code"}, "notes": ["A learned potential took the relaxation's first steps, and DFT finished it. No distortion of lower symmetry was looked for, except any that an order of spins or orbitals brings, so the crystal may be unstable against one.", "The values with spin–orbit coupling rest on a further run, with no atom moved. All the others leave it out. In our tests on six compounds, our DFT code and VASP differed by 0.01 eV per atom on average in the coupling's effect on the formation energy.", "The hull is built from a list of measured and predicted phases of these elements, in the same method. Most of those were relaxed by a learned potential and then loosely by DFT, which in a few left the potential's cell as it was.", "In our tests the cohesive energies of 22 transition metals missed by 0.4 eV per atom on average, and a compound carries its elements' errors in proportion.", "A label such as Re1 counts that element's sites, in the structure's order.", "The formation energy is relative to bcc Rb, hcp Re and Cl₂ molecules.", "Our list of phases has no other structure of this formula, so none was compared."], "caution": "Some of these results are doubtful; see the notes after them.", "values": {"formation_energy_eV_per_atom": -1.132, "energy_above_hull_meV_per_atom": 17, "cohesive_energy_eV_per_atom": 3.84, "band_gap_eV": 1.08, "gap_is_direct": false, "least_direct_gap_eV": 1.1, "density_g_per_cm3": 4.71, "volume_Å3_per_atom": 25.16, "magnetic_order": "none", "formation_energy_with_spin_orbit_eV_per_atom": -1.119, "band_gap_with_spin_orbit_eV": 1.06, "least_direct_gap_with_spin_orbit_eV": 1.06, "dimensions_of_bonding": 3, "is_polar": false, "nearest_neighbours_Å": {"Re–Cl": 2.27, "Rb–Cl": 3.2}, "neighbours": {"Rb": "10 Cl at 3.20 to 3.76 Å [2 more Cl at 4.07 Å]", "Re1": "5 Cl (2 at 2.33, 2 at 2.41 and 1 at 2.51 Å) and 2 Re at 2.43 Å", "Re2": "5 Cl (4 at 2.27 to 2.41 and 1 at 2.71 Å) and 2 Re at 2.40 and 2.43 Å", "Cl1, Cl2 and Cl4": "1 Re at 2.33 to 2.51 Å and 2 Rb at 3.20 to 3.48 Å", "Cl3": "2 Re at 2.40 Å (60° apart)", "Cl5": "1 Re at 2.27 Å and 1 Rb at 3.25 Å", "Cl6": "2 Re at 2.34 and 2.71 Å (103° apart)", "Cl7": "2 Re at 2.41 Å (60° apart) and 1 Rb at 3.76 Å"}, "lowest_mixture_of_other_formulas": [{"formula": "ReCl3", "space_group": "R-3m", "share_of_atoms": 0.667, "formation_energy_eV_per_atom": -0.916, "structure_is_from": "the Materials Project"}, {"formula": "Rb2ReCl6", "space_group": "Fm-3m", "share_of_atoms": 0.321, "formation_energy_eV_per_atom": -1.675, "structure_is_by_analogy": true}, {"formula": "Re", "share_of_atoms": 0.012}], "energy_above_that_mixture_meV_per_atom": 17}, "structure": {"cell": {"a": 13.946, "b": 10.45, "c": 9.67, "beta": 91.14}, "sites": [["Rb", "4g", 0, 0.2175, 0], ["Re", "4i", 0.2348, 0, 0.8217], ["Re", "8j", 0.2005, 0.3853, 0.3737], ["Cl", "4i", 0.0741, 0, 0.7513], ["Cl", "4i", 0.158, 0, 0.0542], ["Cl", "4i", 0.3581, 0, 0.4301], ["Cl", "4i", 0.371, 0, 0.9646], ["Cl", "8j", 0.0475, 0.3445, 0.3003], ["Cl", "8j", 0.1592, 0.1604, 0.4989], ["Cl", "8j", 0.2364, 0.2308, 0.8199]], "relaxed_in": "r²SCAN+rVV10", "before_relaxation": {"source": "a guess, made by putting other elements into another crystal's structure, and relaxing or resizing it with learned potentials", "space_group": "C2/m", "cell": {"a": 14.241, "b": 10.435, "c": 10.077, "beta": 91.67}, "sites": [["Rb", "4g", 0, 0.2246, 0], ["Re", "4i", 0.2324, 0, 0.8096], ["Re", "8j", 0.2013, 0.3848, 0.3754], ["Cl", "4i", 0.0754, 0, 0.7381], ["Cl", "4i", 0.155, 0, 0.0316], ["Cl", "4i", 0.3596, 0, 0.4394], ["Cl", "4i", 0.3658, 0, 0.9494], ["Cl", "8j", 0.0515, 0.3439, 0.3007], ["Cl", "8j", 0.1624, 0.1601, 0.4955], ["Cl", "8j", 0.235, 0.2311, 0.8095]]}}, "notes_on_the_results": {"notes": ["Through its 5 Cl, Re1 shares corners with 2 Re (Re–Cl–Re 60°). Through its 5 Cl, Re2 shares an edge with 1 Re, and corners with 2 Re (Re–Cl–Re 60°). That count leaves out Rb.", "No lower state came from starting with parallel or opposed spins.", "The band gap is indirect, from the zone-boundary point k = (0.5, 0.5, 0) to the zone-boundary point k = (1, 0, −0.5). The least direct gap lies at the zone-boundary point k = (1, 0, −0.5). Here k is in the reciprocal axes of the conventional cell.", "At its size, the gap in r²SCAN+rVV10 is typically 20 to 40% too narrow, by our tests, and can be under half the real one."], "on_the_method": {"known_error": "On compounds with a large volume per atom in our tests, it missed measured formation enthalpies by 0.06 eV per atom and volumes by 1.7% on average. Its competing phases and elements may have used any of our builds. Put on one zero, their energies agreed within 0.13 meV per atom in nine of ten, but about one magnetic run in fifty ended in another state."}}, "run_times": {"relaxation_and_ground_state": ["The learned potential PET-MAD, first guess at the structure, which DFT may not use (28 atoms): 15 s on 4 vCPUs (AMD EPYC).", "Our DFT code, r²SCAN+rVV10 single point, 3 runs (28 atoms): from 12 s (60 k-points) to 30 s (18 k-points, spin-polarised) on 16 vCPUs, summing to 62 s.", "Our DFT code, r²SCAN+rVV10 single point, 2 runs (28 atoms, 8 k-points): 16 s (light settings) and 20 s on 4 vCPUs (Intel Xeon).", "Our DFT code, r²SCAN+rVV10 relaxation (28 atoms, 18 k-points, 7 steps): 26 s on 16 vCPUs (Intel Xeon).", "Our DFT code, r²SCAN+rVV10 single point with band energies, 3 runs (28 atoms, 18 k-points): from 17 s (bands at 10 k-points) to 40 s (bands at 54 k-points) on 16 vCPUs (Intel Xeon), summing to 88 s.", "Our DFT code, r²SCAN+rVV10+SOC single point with band energies (28 atoms, 8 k-points, bands at 10 k-points): 23 s on 16 vCPUs (Intel Xeon).", "Together these used 56 vCPU-minutes."]}}